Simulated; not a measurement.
{"formula": "C7H16N2O4", "space_group": "P2_1", "property": "effective masses", "method": {"name": "r²SCAN+rVV10 without spin–orbit coupling or phonons, as the bare bands' conductivity masses, averaged over each edge's carriers at 300 K", "program": "The DFT code and BoltzTraP2 26.3.1"}, "notes": ["A carrier's mass is the harmonic mean over directions.", "The distance to the next band is the least at one k-point, among the states within 0.1 eV of the edge.", "A density-of-states mass gives the effective density of states at 300 K, and can lie under the conductivity mass where a band isn't parabolic.", "Values are capped at 50 mₑ. A heavier mass is only rough, and the interpolation's noise can make it far too light.", "Coordinates of k are in the reciprocal axes of the conventional cell.", "The remaining notes are on the crystal's structure and ground state.", "In a crystal of molecules, the gap in r²SCAN+rVV10 was typically 35 to 45% narrower than by G₀W₀ in our tests."], "values": {"electron_mass_mₑ": 5.3, "electron_masses_by_direction_mₑ": {"along b": 2.6, "at 4° from the normal to the bc plane": 8.0, "at 4° from c": 20}, "electron_density_of_states_mass_mₑ": 4.4, "effective_density_of_conduction_states_at_300_K_per_cm3": 2.3e+20, "conduction_bottom_at": "zone-boundary point k = (0.5, 0, 0)", "distance_to_the_next_conduction_band_eV": 0.32, "hole_mass_mₑ": 4.4, "hole_masses_by_direction_mₑ": {"along a": 1.7, "along b": 11, "normal to the ab plane": "over 50"}, "hole_density_of_states_mass_mₑ": 9.1, "effective_density_of_valence_states_at_300_K_per_cm3": 6.8e+20, "valence_top_at": "near k = (0.28, 0, 0.45)", "distance_to_the_next_valence_band_eV": 0.0}, "structure": {"cell": {"a": 5.367, "b": 7.443, "c": 11.79, "beta": 92.54}, "sites": [["C", "2a", 0.1036, 0, 0.1891], ["C", "2a", 0.1365, 0.7505, 0.725], ["C", "2a", 0.1157, 0.1595, 0.2702], ["C", "2a", 0.3596, 0.2213, 0.9333], ["C", "2a", 0.3397, 0.6709, 0.4319], ["C", "2a", 0.3627, 0.9284, 0.167], ["C", "2a", 0.3678, 0.7708, 0.084], ["H", "2a", -0.0156, 0.9894, 0.657], ["H", "2a", -0.0119, 0.8943, 0.2245], ["H", "2a", 0.0144, 0.0414, 0.1081], ["H", "2a", 0.0434, 0.625, 0.128], ["H", "2a", 0.1111, 0.8547, 0.5608], ["H", "2a", 0.198, 0.8025, 0.8081], ["H", "2a", 0.1786, 0.1152, 0.3555], ["H", "2a", 0.2772, 0.6566, 0.6966], ["H", "2a", 0.2524, 0.2568, 0.2414], ["H", "2a", 0.2965, 0.9764, 0.6502], ["H", "2a", 0.273, 0.808, 0.0036], ["H", "2a", 0.2747, 0.4972, 0.0822], ["H", "2a", 0.3045, 0.5885, 0.2123], ["H", "2a", 0.4588, 0.8869, 0.2469], ["H", "2a", 0.4735, 0.0367, 0.1317], ["H", "2a", 0.5081, 0.2163, 0.5075], ["O", "2a", 0.1288, 0.7402, 0.439], ["O", "2a", 0.245, 0.306, 0.0066], ["O", "2a", 0.267, 0.1025, 0.868], ["O", "2a", 0.3951, 0.5521, 0.3609], ["N", "2a", 0.1304, 0.904, 0.6443], ["N", "2a", 0.2391, 0.6121, 0.1299]], "relaxed_in": "r²SCAN+rVV10", "starting_structure": "a measured one from the Crystallography Open Database"}, "ground_state": {"method": "r²SCAN+rVV10", "program": "dft", "energy_above_hull_meV_per_atom": 88, "magnetic_order": "none"}, "notes_on_the_results": {"notes": ["Holes, whose edge lies at a point near k = (0.28, 0, 0.45): 1.72 mₑ along a, 10.7 along b and 6500 normal to the ab plane, with a harmonic mean of 4.44. Their density-of-states mass, with all bands and valleys, is 9.06 mₑ. At the edge's own wavevector, the next band lies 0.17 eV lower. Among the states within 0.1 eV of the edge, that vertical distance falls to zero."], "on_the_method": {"known_error": "We have no test on crystals of molecules or on bands as narrow as its electrons' and holes', whose masses depend strongly on the functional, and whose real carriers often hop as small polarons."}}, "run_times": {"this_property": ["r²SCAN+rVV10 single point with band energies, 6 runs (58 atoms, 24 k-points): from 13 s (bands at 1 k-point) to 2.0 min (bands at 320 k-points) on 16 vCPUs (Intel Xeon), summing to 6.3 min.", "BoltzTraP2, band interpolation and Boltzmann transport (58 atoms, 6 bands, 440 irreducible k-points): 6 s on 4 vCPUs (AMD EPYC).", "Together these used 1.7 vCPU-hours."]}}